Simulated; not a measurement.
{"formula": "Cu2TaGe", "space_group": "P4/mmm", "property": "orbital make-up of the electronic states", "method": {"name": "r²SCAN, with Löwdin's projections of the states", "program": "our DFT code", "known_error": "In our tests on 61 crystals, our DFT code and VASP agreed within 0.05 eV on a centre and 1 point on a share nine times in ten, but another choice of orbitals often changes a share by 10 to 60% of itself, and typically moves a centre by 0.1 eV, or by 0.3 for an early metal's d and 0.7 for a metal's p."}, "notes": ["Our DFT code projects the states on free atoms' orbitals, made orthogonal by Löwdin's method, and our own script averages over energy, so counts and shares are approximate.", "A shell's centre is the mean energy of the middle 80% of its filled states, over all its element's atoms, and its marks are the means around their 10% and 90% points. Its count includes its share of the bonds, so a formally empty shell has one too.", "Energies are from the Fermi level, and states are counted down to −12 eV, or −17 for Ta 5d, Ge 4s and Ge 4p. A shell may have gaps between its marks, so its centre is a mean and needn't be a level. Weight in a distant band can pull a mark far out, and the centre too.", "Densities of states are of both spins, and are converged to about 5%, except beside narrow peaks and in dips. Those at the Fermi level are averaged over about 0.1 eV, so beside a steep edge they take in its tail.", "The rest of the states lies in shells that aren't named, such as most elements' outer s, or in no orbital, as between the atoms. Most metals' empty p shells aren't projected on, so their neighbours' counts and shares take in part of that weight.", "These states are calculated without spin–orbit coupling, which would split Ta 5d."], "values": {"filled_shells": {"Cu 3d": {"electrons_per_atom": 9.7, "centre_eV": -3.35, "lower_mark_eV": -4.6, "upper_mark_eV": -2.0}, "Ta 5d": {"electrons_per_atom": 4.4, "centre_eV": -2.88, "lower_mark_eV": -6.6, "upper_mark_eV": -0.6}, "Ge 4s": {"electrons_per_atom": 1.4, "centre_eV": -9.73, "lower_mark_eV": -11.4, "upper_mark_eV": -4.1}, "Ge 4p": {"electrons_per_atom": 3.1, "centre_eV": -4.36, "lower_mark_eV": -6.9, "upper_mark_eV": -1.5}}, "states_at_the_fermi_level_per_eV_per_atom": 0.33, "mean_states_per_eV_per_atom_in_ranges_from_the_fermi_level": {"−1.5 to 0 eV": 0.51, "−0.3 to 0 eV": 0.31, "0 to 0.3 eV": 0.35, "0 to 1.5 eV": 0.33}, "shares_at_the_fermi_level_percent": {"Ta 5d": 64, "Cu 3d": 18, "Ge 4p": 6, "the rest": 12}, "states_at_the_fermi_level_per_eV_per_atom_of_its_element": {"Cu 3d": 0.11, "Ta 5d": 0.83, "Ge 4s": 0.001, "Ge 4p": 0.082}}, "structure": {"cell": {"a": 3.743, "c": 3.982}, "sites": [["Cu", "2e", 0, 0.5, 0.5], ["Ta", "1a", 0, 0, 0], ["Ge", "1c", 0.5, 0.5, 0]], "relaxed_in": "r²SCAN", "starting_structure": "a calculated one from the Alexandria database"}, "ground_state": {"method": "r²SCAN", "program": "our DFT code", "energy_above_hull_meV_per_atom": 120, "magnetic_order": "none"}, "notes_on_the_results": {"notes": ["Within 1.5 eV of the Fermi level the density of states, per eV and atom and averaged over about 0.1 eV, is highest (0.96) at the lower end of that range. Within 1.5 eV of the Fermi level it is lowest (0.23) at +0.70 eV."]}, "run_times": {"this_property": ["Our DFT code, r²SCAN single point with density of states (4 atoms, 900 k-points, 5,508-point k-mesh for the density of states): 29 s on 4 vCPUs (Intel Xeon)."]}}